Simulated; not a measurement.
{"formula": "Ru2Si3", "space_group": "P-4c2", "property": "Seebeck coefficient against doping and temperature", "of": {"carriers": "electrons"}, "method": {"name": "Boltzmann equation at a constant relaxation time, on HSE06's bands with spin–orbit coupling, as our own script fitted them to its levels and r²SCAN's", "program": "The DFT code and BoltzTraP2 26.3.1", "known_error": "In our tests on 16 doped crystals with gaps under 1 eV in r²SCAN, it missed 66 measured coefficients by 20 μV/K in the median, and nine in ten by under 70. Our checks add no k-points between the lines that a note describes, so a value can occasionally be off by several times what they show, above all where many bands cross near an edge, as in a supercell."}, "notes": ["In an intermetallic compound of a transition metal, HSE06 can make the gap far too wide.", "Each mass is that of one parabolic band with as many electrons and the same conductivity or Seebeck coefficient. Those are of the electrons alone, and count the undoped crystal's own among them.", "The values without an axis are for grains of all orientations side by side.", "While one sign of carrier conducts, the coefficient depends on how the relaxation time changes with energy, and not on its length. The second set of values has scattering in proportion to the density of states, which in doped crystals missed measurements by more, nearly always falling short, and sometimes had the wrong sign.", "Doping only moves the Fermi level in the static crystal's bands, which is crude at 10²¹ per cm³. Phonon drag and polarons are left out, and whether the crystal can be so doped or so heated isn't calculated.", "The remaining notes are on the crystal's structure and ground state.", "A real form can lie above another if it is made at high pressure or temperature. DFT can also misrank two forms, as r²SCAN puts rutile above anatase, and hcp Co above bcc.", "In an intermetallic compound, boride, carbide or silicide of a transition metal, the gap in r²SCAN can be too wide as well as too narrow."], "caution": "Some of these results are doubtful; see the notes after them.", "values": {"net_doping_per_cm3": [1e+18, 1e+19, 1e+20, 1e+21], "seebeck_coefficient_microvolt_per_K": {"300 K": [-544, -348, -166, -65], "600 K": [-649, -453, -262, -108], "900 K": [-309, -505, -317, -139]}, "seebeck_coefficient_with_scattering_by_density_of_states_microvolt_per_K": {"300 K": [-494, -298, -120, -31], "600 K": [-579, -388, -198, -61], "900 K": [296, -399, -249, -85]}, "seebeck_coefficient_by_axis_microvolt_per_K": {"a": {"300 K": [-545, -348, -166, -66], "600 K": [-651, -454, -263, -109], "900 K": [-495, -510, -318, -140]}, "c": {"300 K": [-543, -346, -161, null], "600 K": [-638, -444, -252, -101], "900 K": [192, -470, -306, -129]}}, "conductivity_over_relaxation_time_1e18_per_ohm_m_s": {"300 K": [0.021, 0.21, 2.1, 21], "600 K": [0.021, 0.21, 2.1, 21], "900 K": [0.032, 0.2, 2.0, 19]}, "conductivity_over_relaxation_time_by_axis_1e18_per_ohm_m_s": {"a": {"300 K": [0.027, 0.27, 2.7, 27], "600 K": [0.027, 0.27, 2.7, 27], "900 K": [0.035, 0.26, 2.6, 25]}, "c": {"300 K": [0.0096, 0.096, 0.95, 8.5], "600 K": [0.0091, 0.09, 0.89, 8.2], "900 K": [0.026, 0.086, 0.83, 7.5]}}, "undoped_seebeck_coefficient_microvolt_per_K": {"600 K": 430, "900 K": 269}, "undoped_seebeck_coefficient_with_scattering_by_density_of_states_microvolt_per_K": {"600 K": 726, "900 K": 488}, "undoped_seebeck_coefficient_by_axis_microvolt_per_K": {"a": {"600 K": 106, "900 K": 20}, "c": {"600 K": 736, "900 K": 520}}, "undoped_conductivity_over_relaxation_time_1e18_per_ohm_m_s": {"600 K": 0.0011, "900 K": 0.033}, "undoped_conductivity_over_relaxation_time_by_axis_1e18_per_ohm_m_s": {"a": {"600 K": 0.00081, "900 K": 0.025}, "c": {"600 K": 0.0017, "900 K": 0.05}}, "undoped_carriers_of_each_sign_per_cm3": {"600 K": 1.2e+16, "900 K": 4.1e+17}, "fermi_level_above_the_conduction_band_bottom_eV": {"300 K": [-0.1, -0.04, 0.04, 0.22], "600 K": [-0.25, -0.13, 0.0, 0.2], "900 K": [-0.42, -0.25, -0.07, 0.17]}, "conductivity_mass_in_electron_masses": {"300 K": [1.3, 1.3, 1.3, 1.3], "600 K": [1.4, 1.4, 1.4, 1.4], "900 K": [1.4, 1.4, 1.4, 1.5]}, "seebeck_mass_in_electron_masses": {"300 K": [1.5, 1.5, 1.5, 2.2], "600 K": [1.7, 1.7, 1.7, 2.0], "900 K": [1.8, 1.8, 1.8, 1.8]}, "highest_power_factor_over_relaxation_time_1e10_W_per_m_K2_s": {"300 K": 8.9, "600 K": 24, "900 K": 38}, "doping_at_that_power_factor_per_cm3": {"300 K": 1e+21, "600 K": 9e+20, "900 K": 8e+20}, "seebeck_coefficient_at_that_power_factor_microvolt_per_K": {"300 K": -65, "600 K": -117, "900 K": -153}, "with_a_coefficient_of_at_least_100_microvolt_per_K": {"highest_power_factor_over_relaxation_time_1e10_W_per_m_K2_s": {"300 K": 6.5}, "doping_at_that_power_factor_per_cm3": {"300 K": 3e+20}, "seebeck_coefficient_at_that_power_factor_microvolt_per_K": {"300 K": -100}}, "gap_of_these_bands_eV": 0.87}, "structure": {"cell": {"a": 5.568, "c": 8.861}, "sites": [["Ru", "2a", 0, 0, 0.25], ["Ru", "2d", 0.5, 0.5, 0], ["Ru", "4i", 0, 0.5, 0.1275], ["Si", "4e", 0.3286, 0.3286, 0.25], ["Si", "8j", 0.1443, 0.2963, 0.907]], "relaxed_in": "r²SCAN", "starting_structure": "a calculated one from the Materials Project"}, "ground_state": {"method": "r²SCAN", "program": "dft", "energy_above_hull_meV_per_atom": 27, "magnetic_order": "none"}, "notes_on_the_results": {"notes": ["The bands are r²SCAN's, corrected by a fit to HSE06's own levels at 36 k-points. Near the edges the fit misses a point that is left out of it by about 5 meV, on average.", "The bands have a gap of 0.87 eV, against a gap of 0.52 eV in r²SCAN with spin–orbit coupling. HSE06 was made self-consistent on a thin k-mesh, which can widen a narrow gap by about 0.05 eV.", "Within 0.3 eV of their bottom, the conduction bands have minima at Γ (one valley) and at Z (one valley, in one spin–orbit branch, 0.17 eV higher). Valleys with a barrier of under 15 meV between them count as one. Where the coupling parts the spins, a valley that is named for a point may lie beside it. Where two bands cross, the interpolation can make the crossing look like a valley.", "The sums count the calculated bands' states within 1.2 eV of the band edges, with BoltzTraP2's limit on the Fermi function's argument (fd._FD_XMAX) set to 60. For the second set, our script finds the mean squared velocity at each energy in bins of 0.005 meV, on up to eight randomly shifted k-meshes.", "BoltzTraP2 interpolated the bands from 243 k-points that symmetry leaves distinct, and misses further points near the edges by about 1 meV. The crystal's lattice planes lie up to 8.9 Å apart, so each k-point near a band edge was put on a line of 12 across the zone, at right angles to those planes. As a check, the sums were repeated with lines of half as many, and with a Fourier series that is smoother from one line to the next, each time with other random shifts. That changes the given tables of Seebeck coefficients and conductivities by 4% or less, with a coefficient's size taken as at least 86 μV/K and at most 500. Any that it changes by over 5%, or doesn't give, is null, as is an axis's coefficient wherever its conductivity is. So is any mass or power factor that rests on one, or itself changes by over 10%, or whose best doping isn't settled.", "The undoped crystal's own electrons and holes change the coefficient by 10 μV/K or more up to 10¹⁸ per cm³ at 900 K, and the second set's often at heavier doping and lower temperature too. Those values hang on the gap, and on giving electrons and holes the same relaxation time.", "The undoped values hang on the gap, and the coefficient above all on the assumption that electrons and holes have the same relaxation time. At 600 K they hold only for a perfect crystal, since a real one's defects can outnumber so few carriers. At 300 K so few carriers cross the gap that they aren't given.", "The highest power factor is sought among the dopings of 10¹⁷ to 10²¹ per cm³ that give the coefficient the carriers' own sign, and leave the Fermi level within 0.5 eV of the gap. At 300 K it is still rising at one of those limits. At 300 K its coefficient is under 100 μV/K in size, so the carriers' own conduction of heat would leave a poor thermoelectric.", "The remaining notes are on the crystal's structure and ground state.", "The crystal lies 27 meV per atom above another structure of this formula, one from the Materials Project in space group Pbcn."]}, "run_times": {"this_property": ["r²SCAN+SOC single point with band energies, 5 runs (20 atoms, 64 k-points): from 12 s (bands at 4 k-points) to 57 s (bands at 68 k-points) on 16 vCPUs (AMD EPYC), summing to 2.7 min.", "Gaussian-process model of a hybrid's correction to the bands, 3 runs: 2 to 3 s each on 4 vCPUs (AMD EPYC), summing to 7 s.", "HSE06+SOC single point with band energies, 3 runs (20 atoms, 18 k-points, light settings): from 81 s to 3.7 min (both of those: bands at 9 k-points) on 32 vCPUs (AMD EPYC), summing to 6.4 min.", "r²SCAN+SOC single point with band energies, 2 runs (20 atoms, 64 k-points, bands at 83 k-points): 1.8 to 2.1 min each on 16 vCPUs (Intel Xeon).", "BoltzTraP2, band interpolation and Boltzmann transport, 3 runs (20 atoms, 22 bands): from 23 s (243 irreducible k-points) to 29 s (178 irreducible k-points) on 4 vCPUs (AMD EPYC), summing to 80 s.", "BoltzTraP2, band interpolation and search for valleys (20 atoms, 22 bands, 83 irreducible k-points): 3 s on 4 vCPUs (AMD EPYC).", "Together these used 5.3 vCPU-hours."]}}